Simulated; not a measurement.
{"formula": "NaNO", "space_group": "P2_1/c", "property": "spin–orbit splittings at the band edges", "method": {"name": "r²SCAN with spin–orbit coupling", "program": "dft", "known_error": "In our tests on 11 semiconductors with no atom heavier than tellurium, r²SCAN's split-off energies were typically 5% under the measured ones (in Carrier and Wei, arXiv:cond-mat/0403409), while its gaps are usually too narrow, and its spin splittings have had only one test against measurement (Sakano et al., arXiv:1205.3005)."}, "notes": ["The bands, and so the gap, were made self-consistent with spin–orbit coupling, with no atom moved.", "The crystal has an inversion, which with time reversal keeps every level twofold, so no band's spins are split.", "Coordinates of k are in the reciprocal axes of the conventional cell.", "The remaining notes are on the crystal's structure and ground state.", "The gap in r²SCAN is typically 20 to 30% too narrow, by our tests."], "structure": {"cell": {"a": 5.087, "b": 9.138, "c": 6.034, "beta": 98.73}, "sites": [["Na", "4e", 0.1808, 0.0644, 0.2811], ["Na", "4e", 0.2886, 0.7487, 0.9356], ["N", "4e", 0.2837, 0.1715, 0.8435], ["N", "4e", 0.4043, 0.0716, 0.7528], ["O", "4e", 0.0271, 0.1526, 0.8626], ["O", "4e", 0.2704, 0.5495, 0.1783]], "relaxed_in": "r²SCAN", "starting_structure": "a calculated one from the Open Quantum Materials Database"}, "values": {"r²SCAN_gap_without_the_coupling_eV": 3.77, "r²SCAN_gap_with_the_coupling_eV": 3.77, "valence_top_at": "near k = (0.5, 0.42, 0)", "conduction_bottom_at": "near k = (0.06, 0, 0.15)", "valence_spin_splitting_meV": 0, "valence_spin_splitting_coefficient_α_eV_Å": 0, "conduction_spin_splitting_meV": 0, "conduction_spin_splitting_coefficient_α_eV_Å": 0}, "ground_state": {"method": "r²SCAN", "program": "dft", "energy_above_hull_meV_per_atom": 72, "magnetic_order": "none"}, "notes_on_the_results": {"notes": ["Without the coupling, neither edge is a threefold level that lies clear of the other bands, so no split-off energy is given."]}, "run_times": {"this_property": ["r²SCAN+SOC single point with band energies (24 atoms, 40 k-points, with a search for the band edges over many further k-points): 16 s on 16 vCPUs (AMD EPYC)."]}}